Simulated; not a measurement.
{"formula": "YAg5Al7", "space_group": "Imm2", "property": "orbital make-up of the electronic states", "method": {"name": "r²SCAN, with Löwdin's projections of the states", "program": "our DFT code", "known_error": "In our tests on 61 crystals, our DFT code and VASP agreed within 0.05 eV on a centre and 1 point on a share nine times in ten, but another choice of orbitals often changes a share by 10 to 60% of itself, and typically moves a centre by 0.1 eV, or by 0.3 for an early metal's d and 0.7 for a metal's p."}, "notes": ["Our DFT code projects the states on free atoms' orbitals, made orthogonal by Löwdin's method, and our own script averages over energy, so counts and shares are approximate.", "A shell's centre is the mean energy of the middle 80% of its filled states, over all its element's atoms, and its marks are the means around their 10% and 90% points. Its count includes its share of the bonds, so a formally empty shell has one too.", "Energies are from the Fermi level, and states are counted down to −12 eV, or −17 for Y 4d and Al 3p. A shell may have gaps between its marks, so its centre is a mean and needn't be a level. Weight in a distant band can pull a mark far out, and the centre too.", "Densities of states are of both spins, and are converged to about 5%, except beside narrow peaks and in dips. Those at the Fermi level are averaged over about 0.1 eV, so beside a steep edge they take in its tail.", "The rest of the states lies in shells that aren't named, such as most elements' outer s, or in no orbital, as between the atoms. Most metals' empty p shells aren't projected on, so their neighbours' counts and shares take in part of that weight.", "The d shell of Y is wide enough to take in part of the neighbours' states, so its weight in the filled states and at the Fermi level can be too high."], "values": {"filled_shells": {"Y 4d": {"electrons_per_atom": 2.4, "centre_eV": -2.22, "lower_mark_eV": -6.5, "upper_mark_eV": -0.4}, "Ag 4d": {"electrons_per_atom": 9.7, "centre_eV": -6.1, "lower_mark_eV": -7.4, "upper_mark_eV": -4.6}, "Al 3p": {"electrons_per_atom": 2.4, "centre_eV": -3.9, "lower_mark_eV": -8.0, "upper_mark_eV": -0.9}}, "states_at_the_fermi_level_per_eV_per_atom": 0.24, "mean_states_per_eV_per_atom_in_ranges_from_the_fermi_level": {"−1.5 to 0 eV": 0.29, "−0.3 to 0 eV": 0.27, "0 to 0.3 eV": 0.22, "0 to 1.5 eV": 0.32}, "shares_at_the_fermi_level_percent": {"Al 3p": 47, "Y 4d": 20, "Ag 4d": 7, "the rest": 25}, "states_at_the_fermi_level_per_eV_per_atom_of_its_element": {"Y 4d": 0.65, "Ag 4d": 0.046, "Al 3p": 0.21}}, "structure": {"cell": {"a": 5.48, "b": 9.196, "c": 9.005}, "sites": [["Y", "2a", 0, 0, 0], ["Ag", "2b", 0, 0.5, 0.2854], ["Ag", "8e", 0.2488, 0.2586, 0.7444], ["Al", "2a", 0, 0, 0.3544], ["Al", "2a", 0, 0, 0.6482], ["Al", "2b", 0, 0.5, 0.7201], ["Al", "4d", 0, 0.2863, 0.4928], ["Al", "4d", 0, 0.3533, 0.0024]], "relaxed_in": "r²SCAN", "starting_structure": "a calculated one from the Alexandria database"}, "ground_state": {"method": "r²SCAN", "program": "our DFT code", "energy_above_hull_meV_per_atom": 7, "magnetic_order": "none"}, "notes_on_the_results": {"notes": ["Within 1.5 eV of the Fermi level the density of states, per eV and atom and averaged over about 0.1 eV, is highest (0.50) at +1.25 eV. Within 1.5 eV of the Fermi level it is lowest (0.22) at +0.40 eV."]}, "run_times": {"this_property": ["Our DFT code, r²SCAN single point with density of states (13 atoms, 8×8×8 k-mesh, 14×14×14 k-mesh for the density of states): 71 s on 16 vCPUs (AMD EPYC)."]}}